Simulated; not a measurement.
{"formula": "C16H24CoKO10", "space_group": "R3", "property": "orbital make-up of the electronic states", "method": {"name": "r²SCAN+rVV10, with Löwdin's projections of the states", "program": "our DFT code", "known_error": "In our tests on 61 crystals, our DFT code and VASP agreed within 0.05 eV on a centre and 1 point on a share nine times in ten, but another choice of orbitals often changes a share by 10 to 60% of itself, and typically moves a centre by 0.1 eV, or by 0.3 for an early metal's d and 0.7 for a metal's p."}, "notes": ["Our DFT code projects the states on free atoms' orbitals, made orthogonal by Löwdin's method, and our own script averages over energy, so counts and shares are approximate.", "A shell's centre is the mean energy of the middle 80% of its filled states, over all its element's atoms, and its marks are the means around their 10% and 90% points. Its count includes its share of the bonds, so a formally empty shell has one too.", "Energies are from the valence-band top, and states are counted down to −12 eV, or −17 for K 3p. A shell may have gaps between its marks, so its centre is a mean and needn't be a level. Weight in a distant band can pull a mark far out, and the centre too.", "The shares of the highest filled and the lowest empty state are means over any states that are degenerate with them. Those within 0.3 eV can differ, since a flatter band nearby can outweigh that state.", "The rest of the states lies in shells that aren't named, such as most elements' outer s, or in no orbital, as between the atoms. Most metals' empty p shells aren't projected on, so their neighbours' counts and shares take in part of that weight.", "The remaining notes are on the crystal's structure and ground state.", "In a crystal of molecules, the gap in r²SCAN+rVV10 was typically 35 to 45% narrower than by G₀W₀ in our tests."], "caution": "Some of these results are doubtful; see the notes after them.", "structure": {"cell": {"a": 13.643, "c": 9.674}, "sites": [["K", "3a", 0, 0, 0.009], ["Co", "3a", 0, 0, 0.4154], ["H", "9b", 0.0143, 0.6571, 0.2643], ["H", "9b", 0.0006, 0.7625, 0.8133], ["H", "9b", 0.0257, 0.3485, 0.9976], ["H", "9b", 0.0126, 0.5474, 0.759], ["H", "9b", 0.0596, 0.5083, 0.3247], ["H", "9b", 0.0865, 0.4163, 0.7957], ["H", "9b", 0.1407, 0.3609, 0.5101], ["H", "9b", 0.1759, 0.788, 0.9308], ["C", "3a", 0, 0, 0.596], ["C", "9b", 0.0022, 0.7424, 0.923], ["C", "9b", 0.0265, 0.5474, 0.6474], ["C", "9b", 0.063, 0.9237, 0.3579], ["C", "9b", 0.0743, 0.405, 0.6836], ["C", "9b", 0.146, 0.361, 0.6231], ["O", "3a", 0, 0, 0.7159], ["O", "9b", 0.0717, 0.2277, 0.9534], ["O", "9b", 0.101, 0.5618, 0.9864], ["O", "9b", 0.1723, 0.7398, 0.6653]], "relaxed_in": "r²SCAN+rVV10", "starting_structure": "a measured one from the Crystallography Open Database"}, "values": {"filled_shells": {"K 3p": {"electrons_per_atom": 6.0, "centre_eV": -12.22, "lower_mark_eV": -12.3, "upper_mark_eV": -12.1}, "Co 3d": {"electrons_per_atom": 7.8, "centre_eV": -1.52, "lower_mark_eV": -5.4, "upper_mark_eV": 0.0}, "H 1s": {"electrons_per_atom": 0.7, "centre_eV": -5.64, "lower_mark_eV": -10.5, "upper_mark_eV": -1.7}, "C 2p": {"electrons_per_atom": 2.6, "centre_eV": -5.74, "lower_mark_eV": -8.8, "upper_mark_eV": -2.7}, "O 2p": {"electrons_per_atom": 4.5, "centre_eV": -4.9, "lower_mark_eV": -8.8, "upper_mark_eV": -1.2}}, "shares_within_0.3_eV_of_the_valence_band_top_percent": {"Co 3d": 47, "C 2p": 21, "O 2p": 19, "the rest": 13}, "shares_within_0.3_eV_of_the_conduction_band_bottom_percent": {"C 2p": 55, "O 2p": 20, "Co 3d": 14, "H 1s": 1, "the rest": 10}, "shares_of_the_highest_filled_state_percent": {"Co 3d": 47, "C 2p": 21, "O 2p": 19, "the rest": 13}, "shares_of_the_lowest_empty_state_percent": {"C 2p": 42, "Co 3d": 20, "O 2p": 16, "H 1s": 2, "the rest": 20}}, "ground_state": {"method": "r²SCAN+rVV10", "program": "our DFT code", "energy_above_hull_meV_per_atom": 235, "magnetic_order": "none"}, "notes_on_the_results": {"notes": ["What a shell has below the lowest energy that is counted, as in the 2s bands of N, O and F, is left out, so its count can be short. That limit may run through a band here, so the marks and centres of H 1s may depend on it.", "The highest energy at which K 3p holds most of the states is −12.17 eV, and the next band begins 1.15 eV above that."]}, "run_times": {"this_property": ["Our DFT code, r²SCAN+rVV10 single point with density of states (52 atoms, 4×4×4 k-mesh, 8×8×8 k-mesh for the density of states): 1.9 min on 16 vCPUs (AMD EPYC)."]}}